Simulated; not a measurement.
{"formula": "FeN", "space_group": "Pmmn", "property": "band gap", "method": {"name": "HSE06, without phonons or spin–orbit coupling", "program": "dft", "known_error": "In our tests on 44 magnetic insulators of 3d metals, HSE06 missed the measured gap, mostly an edge of absorption, by 0.7 eV on average, and was usually too wide."}, "notes": ["Whether the gap is direct is judged in the zone of the magnetic cell, which is twice as large as the crystal's primitive cell and folds its bands.", "HSE06 can open a false gap in a magnetic chalcogenide, pnictide or intermetallic compound of V, Cr, Fe, Co or Ni that is really a metal, or make a real gap far too wide: in one of our tests three times the measured one.", "The remaining notes are on the crystal's structure and ground state.", "r²SCAN can choose the wrong magnetic order, or give one to a crystal that really has none."], "caution": "The crystal's structure or ground state is in some doubt; see the notes after the results.", "structure": {"origin_choice": 2, "cell": {"a": 3.207, "b": 9.729, "c": 4.514}, "sites": [["Fe", "2a", 0.25, 0.25, 0.086], ["Fe", "4e", 0.25, 0.5999, 0.4229], ["N", "2b", 0.25, 0.75, 0.1518], ["N", "4e", 0.25, 0.0939, 0.3389]], "relaxed_in": "r²SCAN", "starting_structure": "a calculated one from the Alexandria database"}, "values": {"band_gap_eV": 1.78, "gap_type": "indirect", "least_direct_gap_eV": 2.04}, "ground_state": {"method": "r²SCAN", "program": "dft", "energy_above_hull_meV_per_atom": 96, "band_gap_eV": 0.41, "magnetic_order": "antiferromagnetic"}, "notes_on_the_results": {"notes": ["The remaining notes are on the crystal's structure and ground state.", "The crystal lies 96 meV per atom above another structure of this formula, a measured one (COD 1535284) in space group F-43m.", "In its magnetic order, a distortion strains the crystal by up to 0.5% and shifts atoms by up to 0.04 Å, which is averaged out in the structure that is given."]}, "run_times": {"this_property": ["HSE06 single point with band energies (24 atoms, 30 k-points, bands at 9 k-points, spin-polarised): 62 s on 16 vCPUs (Intel Xeon)."]}}